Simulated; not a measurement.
{"formula": "Sr2ZnSi3", "space_group": "Fmmm", "property": "plasma frequency and Fermi velocity", "method": {"name": "r²SCAN", "program": "The DFT code and BoltzTraP2 26.3.1", "known_error": "In our tests on 28 metals, its plasma frequencies missed the measured ones by 13% in the median and were mostly too high, most of all in the magnets Fe and FeSn, at 1.7 and 2.6 times the measured."}, "notes": ["BoltzTraP2 interpolated the bands from 365 irreducible k-points. The sums over the Fermi surface are at 300 K, without spin–orbit coupling. The plasma frequency is Drude's, unscreened. All electrons are taken to have one mean free path λ, which isn't calculated. Correlations that make electrons heavier are left out."], "structure": {"cell": {"a": 8.248, "b": 9.421, "c": 14.28}, "sites": [["Sr", "8f", 0.25, 0.25, 0.25], ["Sr", "8h", 0, 0.2446, 0], ["Zn", "8i", 0, 0, 0.3337], ["Si", "8i", 0, 0, 0.1659], ["Si", "16n", 0.2496, 0, 0.4169]], "relaxed_in": "r²SCAN", "starting_structure": "a calculated one, made by putting other elements into a structure from the Materials Project or the Crystallography Open Database and relaxing it with the learned potential PET-OMat"}, "values": {"plasma_frequency_eV": 3.2, "rms_fermi_velocity_1e5_m_per_s": 4.7, "resistivity_times_mean_free_path_1e-16_ohm_m2": 24.1, "lowest_plasma_frequency_eV": 2.15, "highest_plasma_frequency_eV": 3.75, "resistivity_times_mean_free_path_along_best_axis_1e-16_ohm_m2": 18.8, "resistivity_times_mean_free_path_along_worst_axis_1e-16_ohm_m2": 46.0}, "ground_state": {"method": "r²SCAN", "program": "dft", "energy_above_hull_meV_per_atom": 0, "magnetic_order": "none"}, "notes_on_the_results": {"notes": ["The plasma frequency is 3.75 eV along a, 3.46 along c and 2.15 along b, with a root mean square of 3.20. On their own k-mesh, these sums have 0.41 states per eV and atom at the Fermi level.", "The resistivity times λ is 18.8 × 10⁻¹⁶ Ω m² along a, 20.2 along c and 46.0 along b, with a harmonic mean of 24.1."]}, "run_times": {"this_property": ["r²SCAN single point with band energies, 5 runs (12 atoms, 189 k-points): from 8 s (bands at 58 k-points) to 25 s (bands at 320 k-points) on 16 vCPUs (AMD EPYC), summing to 91 s.", "BoltzTraP2, band interpolation and Boltzmann transport, 3 runs (12 atoms, 5 bands): from 3 s (58 irreducible k-points) to 3 s (365 irreducible k-points) on 4 vCPUs (AMD EPYC), summing to 9 s.", "Together these used 25 vCPU-minutes."]}}